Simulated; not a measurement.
{"formula": "Sr2Cu2Si", "space_group": "C2/c", "property": "orbital make-up of the electronic states", "method": {"name": "r²SCAN, with Löwdin's projections of the states", "program": "our DFT code", "known_error": "In our tests on 61 crystals, our DFT code and VASP agreed within 0.05 eV on a centre and 1 point on a share nine times in ten, but another choice of orbitals often changes a share by 10 to 60% of itself, and typically moves a centre by 0.1 eV, or by 0.3 for an early metal's d and 0.7 for a metal's p."}, "notes": ["Our DFT code projects the states on free atoms' orbitals, made orthogonal by Löwdin's method, and our own script averages over energy, so counts and shares are approximate.", "A shell's centre is the mean energy of the middle 80% of its filled states, over all its element's atoms, and its marks are the means around their 10% and 90% points. Its count includes its share of the bonds, so a formally empty shell has one too.", "Energies are from the Fermi level, and states are counted down to −12 eV, or −17 for Si 3p. A shell may have gaps between its marks, so its centre is a mean and needn't be a level. Weight in a distant band can pull a mark far out, and the centre too.", "Densities of states are of both spins, and are converged to about 5%, except beside narrow peaks and in dips. Those at the Fermi level are averaged over about 0.1 eV, so beside a steep edge they take in its tail.", "The rest of the states lies in shells that aren't named, such as most elements' outer s, or in no orbital, as between the atoms. Most metals' empty p shells aren't projected on, so their neighbours' counts and shares take in part of that weight.", "The empty d shell of Sr is projected on for the shares, and not for the counts.", "The d shell of Sr is wide enough to take in part of the neighbours' states, so its weight at the Fermi level can be too high."], "structure": {"cell": {"a": 9.945, "b": 5.857, "c": 7.996, "beta": 102.18}, "sites": [["Sr", "8f", 0.1562, 0.1127, 0.1581], ["Cu", "8f", 0.1101, 0.3915, 0.5007], ["Si", "4e", 0, 0.623, 0.25]], "relaxed_in": "r²SCAN", "starting_structure": "a calculated one from the Alexandria database"}, "values": {"filled_shells": {"Cu 3d": {"electrons_per_atom": 9.8, "centre_eV": -3.26, "lower_mark_eV": -4.0, "upper_mark_eV": -2.6}, "Si 3p": {"electrons_per_atom": 4.0, "centre_eV": -2.58, "lower_mark_eV": -4.9, "upper_mark_eV": -0.7}}, "states_at_the_fermi_level_per_eV_per_atom": 0.22, "mean_states_per_eV_per_atom_in_ranges_from_the_fermi_level": {"−1.5 to 0 eV": 0.41, "−0.3 to 0 eV": 0.24, "0 to 0.3 eV": 0.39, "0 to 1.5 eV": 0.64}, "shares_at_the_fermi_level_percent": {"Sr 4d": 50, "Si 3p": 15, "Cu 3d": 9, "the rest": 27}, "states_at_the_fermi_level_per_eV_per_atom_of_its_element": {"Sr 4d": 0.28, "Cu 3d": 0.047, "Si 3p": 0.16}}, "ground_state": {"method": "r²SCAN", "program": "our DFT code", "energy_above_hull_meV_per_atom": 73, "magnetic_order": "none"}, "notes_on_the_results": {"notes": ["Within 1.5 eV of the Fermi level the density of states, per eV and atom and averaged over about 0.1 eV, is highest (0.98) at +1.25 eV. Within 1.5 eV of the Fermi level it is lowest (0.20) at −0.05 eV."]}, "run_times": {"this_property": ["Our DFT code, r²SCAN single point with density of states, 2 runs (10 atoms, 245 k-points, 1,521-point k-mesh for the density of states): 36 to 44 s each on 16 vCPUs (AMD EPYC).", "Of these, the runs added for the analysis of the shells (methods run: r²SCAN) used 12 vCPU-minutes.", "Of these, the runs added for the analysis of the Fermi level (methods run: r²SCAN) used 9.6 vCPU-minutes.", "A calculation may also rest on runs that weren't added for it."]}}